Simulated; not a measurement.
{"formula": "ZrMn6Al6", "space_group": "Imm2", "property": "orbital make-up of the electronic states", "method": {"name": "r²SCAN, with Löwdin's projections of the states", "program": "our DFT code", "known_error": "In our tests on 61 crystals, our DFT code and VASP agreed within 0.05 eV on a centre and 1 point on a share nine times in ten, but another choice of orbitals often changes a share by 10 to 60% of itself, and typically moves a centre by 0.1 eV, or by 0.3 for an early metal's d and 0.7 for a metal's p."}, "notes": ["Our DFT code projects the states on free atoms' orbitals, made orthogonal by Löwdin's method, and our own script averages over energy, so counts and shares are approximate.", "A shell's centre is the mean energy of the middle 80% of its filled states, over all its element's atoms, and its marks are the means around their 10% and 90% points. Its count includes its share of the bonds, so a formally empty shell has one too.", "Energies are from the Fermi level, and states are counted down to −12 eV, or −17 for Zr 4d and Al 3p. A shell may have gaps between its marks, so its centre is a mean and needn't be a level. Weight in a distant band can pull a mark far out, and the centre too.", "Densities of states are of both spins, and are converged to about 5%, except beside narrow peaks and in dips. Those at the Fermi level are averaged over about 0.1 eV, so beside a steep edge they take in its tail.", "The rest of the states lies in shells that aren't named, such as most elements' outer s, or in no orbital, as between the atoms. Most metals' empty p shells aren't projected on, so their neighbours' counts and shares take in part of that weight.", "The remaining notes are on the crystal's structure and ground state.", "r²SCAN can give a metal moments that are too large, or that the real one lacks, and can choose the wrong order.", "r²SCAN's large moments on Mn made several metals' volumes over 5% too large in our tests."], "structure": {"cell": {"a": 8.643, "b": 8.857, "c": 5.069}, "sites": [["Zr", "2a", 0, 0, 0], ["Mn", "4c", 0.2371, 0, 0.4984], ["Mn", "8e", 0.2487, 0.2541, 0.7658], ["Al", "4c", 0.3412, 0, 0.9822], ["Al", "4d", 0, 0.1834, 0.5147], ["Al", "4d", 0, 0.348, 0.0299]], "relaxed_in": "r²SCAN", "starting_structure": "a calculated one from the Materials Project"}, "values": {"filled_shells": {"Zr 4d": {"electrons_per_atom": 3.2, "centre_eV": -2.15, "lower_mark_eV": -5.2, "upper_mark_eV": -0.5}, "Mn 3d": {"electrons_per_atom": 5.7, "centre_eV": -2.74, "lower_mark_eV": -4.3, "upper_mark_eV": -0.8}, "Al 3p": {"electrons_per_atom": 2.4, "centre_eV": -3.4, "lower_mark_eV": -7.2, "upper_mark_eV": -0.8}}, "states_at_the_fermi_level_per_eV_per_atom": 0.38, "mean_states_per_eV_per_atom_in_ranges_from_the_fermi_level": {"−1.5 to 0 eV": 0.65, "−0.3 to 0 eV": 0.49, "0 to 0.3 eV": 0.43, "0 to 1.5 eV": 0.76}, "shares_at_the_fermi_level_percent": {"Mn 3d": 56, "Al 3p": 22, "Zr 4d": 12, "the rest": 10}, "states_at_the_fermi_level_per_eV_per_atom_of_its_element": {"Zr 4d": 0.61, "Mn 3d": 0.47, "Al 3p": 0.19}}, "ground_state": {"method": "r²SCAN", "program": "our DFT code", "energy_above_hull_meV_per_atom": 56, "magnetic_order": "antiferromagnetic"}, "notes_on_the_results": {"notes": ["Within 1.5 eV of the Fermi level the density of states, per eV and atom and averaged over about 0.1 eV, is highest (1.03) at +0.80 eV. Within 1.5 eV of the Fermi level it is lowest (0.38) at the Fermi level.", "The remaining notes are on the crystal's structure and ground state.", "The crystal's relaxation began in space group Immm with 13 atoms in the primitive cell, and didn't keep that symmetry."]}, "run_times": {"this_property": ["Our DFT code, r²SCAN single point with density of states (26 atoms, 112 k-points, 832-point k-mesh for the density of states, spin-polarised): 4.9 min on 16 vCPUs (AMD EPYC)."]}}